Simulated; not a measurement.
{"formula": "Pb5Zr4TiO15", "space_group": "Cm", "property": "Seebeck coefficient against doping and temperature", "of": {"carriers": "holes"}, "method": {"name": "Boltzmann equation at a constant relaxation time, on HSE06's bands with spin–orbit coupling, as our own script fitted them to its levels and r²SCAN's", "program": "The DFT code and BoltzTraP2 26.3.1", "known_error": "In our only tests with gaps over 1 eV in r²SCAN, on three oxides and TiCoSb, whose gaps reach 2.2 eV, it fell short of all 14 measured coefficients, typically by a third. Our checks add no k-points between the lines that a note describes, so a value can occasionally be off by several times what they show, above all where many bands cross near an edge, as in a supercell."}, "notes": ["Each mass is that of one parabolic band with as many holes and the same conductivity or Seebeck coefficient.", "The values without an axis are for grains of all orientations side by side. In so low a symmetry the axes are the conductivity's principal ones, which are found anew at each doping and temperature.", "While one sign of carrier conducts, the coefficient depends on how the relaxation time changes with energy, and not on its length. The second set of values has scattering in proportion to the density of states, which in doped crystals missed measurements by more, nearly always falling short, and sometimes had the wrong sign.", "Doping only moves the Fermi level in the static crystal's bands, which is crude at 10²¹ per cm³. Phonon drag and polarons are left out, and whether the crystal can be so doped or so heated isn't calculated.", "The remaining notes are on the crystal's structure and ground state.", "In a wide-gap oxide of Ti, V, Nb, Ta, Mo or W, the gap in r²SCAN is typically 0 to 15% below the measured edge of absorption, by our tests.", "With spin–orbit coupling a gap in r²SCAN is usually too narrow, so it needn't be nearer the real one than the gap without."], "caution": "Some of these results are doubtful; see the notes after them.", "structure": {"cell": {"a": 5.959, "b": 5.865, "c": 20.567, "beta": 90.74}, "sites": [["Pb", "2a", 0, 0, 0], ["Pb", "2a", 0.0004, 0, 0.204], ["Pb", "2a", -0.0019, 0, 0.7963], ["Pb", "2a", -0.0017, 0, 0.408], ["Pb", "2a", 0.9945, 0, 0.5936], ["Zr", "2a", 0.4425, 0, 0.704], ["Zr", "2a", 0.4457, 0, 0.315], ["Zr", "2a", 0.4443, 0, 0.9077], ["Zr", "2a", 0.4455, 0, 0.1115], ["Ti", "2a", 0.468, 0, 0.5099], ["O", "2a", 0.3956, 0, 0.6049], ["O", "2a", 0.4003, 0, 0.0126], ["O", "2a", 0.4, 0, 0.421], ["O", "2a", 0.3993, 0, 0.8088], ["O", "2a", 0.402, 0, 0.2165], ["O", "4b", 0.1554, 0.2525, 0.5147], ["O", "4b", 0.1613, 0.2368, 0.7122], ["O", "4b", 0.1637, 0.2364, 0.1196], ["O", "4b", 0.1655, 0.2375, 0.3231], ["O", "4b", 0.1624, 0.2363, 0.9157]], "relaxed_in": "r²SCAN", "starting_structure": "a calculated one from the Materials Project"}, "values": {"net_doping_per_cm3": [1e+18, 1e+19, 1e+20, 1e+21], "seebeck_coefficient_microvolt_per_K": {"300 K": [510, 316, 152, 50], "600 K": [628, 431, 243, 101], "900 K": [696, 498, 305, 140]}, "seebeck_coefficient_with_scattering_by_density_of_states_microvolt_per_K": {"300 K": [438, 242, 68, 25], "600 K": [539, 342, 158, 51], "900 K": [608, 410, 220, 74]}, "seebeck_coefficient_by_axis_microvolt_per_K": {"best conducting": {"300 K": [479, 282, 102, 59], "600 K": [570, 375, 289, 111], "900 K": [729, 531, 334, 146]}, "second": {"300 K": [538, 345, 186, 51], "600 K": [681, 483, 247, 97], "900 K": [707, 509, 313, 130]}, "third": {"300 K": [564, 371, 208, -16], "600 K": [644, 443, 186, 70], "900 K": [630, 432, 240, null]}}, "conductivity_over_relaxation_time_1e18_per_ohm_m_s": {"300 K": [0.031, 0.31, 2.9, 19], "600 K": [0.025, 0.25, 2.4, 19], "900 K": [0.022, 0.22, 2.1, 18]}, "conductivity_over_relaxation_time_by_axis_1e18_per_ohm_m_s": {"best conducting": {"300 K": [0.053, 0.52, 4.0, 28], "600 K": [0.028, 0.28, 2.5, 27], "900 K": [0.025, 0.25, 2.6, 26]}, "second": {"300 K": [0.023, 0.23, 2.4, 24], "600 K": [0.024, 0.24, 2.5, 23], "900 K": [0.023, 0.23, 2.3, 21]}, "third": {"300 K": [0.019, 0.19, 2.2, 3.9], "600 K": [0.023, 0.23, 2.1, 5.9], "900 K": [0.016, 0.16, 1.4, 7.3]}}, "fermi_level_below_the_valence_band_top_eV": {"300 K": [-0.09, -0.02, 0.06, 0.22], "600 K": [-0.24, -0.12, 0.01, 0.2], "900 K": [-0.42, -0.25, -0.06, 0.18]}, "conductivity_mass_in_electron_masses": {"300 K": [0.9, 0.9, 0.98, 1.5], "600 K": [1.1, 1.1, 1.2, 1.5], "900 K": [1.3, 1.3, 1.3, 1.6]}, "seebeck_mass_in_electron_masses": {"300 K": [1.1, 1.2, 1.3, 1.7], "600 K": [1.4, 1.4, 1.5, 1.8], "900 K": [1.6, 1.6, 1.6, 1.8]}, "highest_power_factor_over_relaxation_time_1e10_W_per_m_K2_s": {"300 K": 7.2, "600 K": 19, "900 K": 35}, "doping_at_that_power_factor_per_cm3": {"300 K": 2e+20, "600 K": 1e+21, "900 K": 1e+21}, "seebeck_coefficient_at_that_power_factor_microvolt_per_K": {"300 K": 120, "600 K": 101, "900 K": 140}, "gap_of_these_bands_eV": 3.75}, "ground_state": {"method": "r²SCAN", "program": "dft", "energy_above_hull_meV_per_atom": 34, "magnetic_order": "none"}, "notes_on_the_results": {"notes": ["The bands are r²SCAN's, corrected by a fit to HSE06's own levels at 36 k-points. Near the edges the fit misses a point that is left out of it by about 8 meV, on average.", "The bands have a gap of 3.75 eV, against a gap of 3.12 eV in r²SCAN with spin–orbit coupling.", "The sums count the calculated bands' states within 1.2 eV of the band edges, with BoltzTraP2's limit on the Fermi function's argument (fd._FD_XMAX) set to 60. For the second set, our script finds the mean squared velocity at each energy in bins of 0.005 meV, on up to eight randomly shifted k-meshes.", "BoltzTraP2 interpolated the bands from 2,128 k-points that symmetry leaves distinct, and misses further points near the edges by about 1 meV. The crystal's lattice planes lie up to 20.6 Å apart, so each k-point near a band edge was put on a line of 16 across the zone, at right angles to those planes. As a check, the sums were repeated with lines of half as many, and with a Fourier series that is smoother from one line to the next, each time with other random shifts. That changes the given tables of Seebeck coefficients and conductivities by 4% or less, with a coefficient's size taken as at least 86 μV/K and at most 500. Any that it changes by over 5%, or doesn't give, is null, as is an axis's coefficient wherever its conductivity is. So is any mass or power factor that rests on one, or itself changes by over 10%, or whose best doping isn't settled.", "The highest power factor is sought among the dopings of 10¹⁷ to 10²¹ per cm³ that give the coefficient the carriers' own sign, and leave the Fermi level within 0.5 eV of the gap. At 600 and 900 K it is still rising at one of those limits."]}, "run_times": {"this_property": ["r²SCAN+SOC single point with band energies, 9 runs (25 atoms, 32 k-points): from 27 s (bands at 6 k-points) to 81 s (bands at 53 k-points) on 16 vCPUs (AMD EPYC), summing to 9.1 min.", "Gaussian-process model of a hybrid's correction to the bands, 3 runs: 3 s each on 4 vCPUs (AMD EPYC), summing to 9 s.", "HSE06+SOC single point with band energies, 5 runs (25 atoms, 15 k-points, bands at 6 k-points, light settings): 2.2 to 2.7 min each on 32 vCPUs (AMD EPYC), summing to 13 min.", "r²SCAN+SOC single point with band energies, 28 runs (25 atoms, 32 k-points): from 93 s to 9.3 min (both of those: bands at 65 k-points) on 16 vCPUs (Intel Xeon), summing to 1.8 h.", "BoltzTraP2, band interpolation and Boltzmann transport, 2 runs (25 atoms, 36 bands, 2,128 irreducible k-points): 3.1 to 3.7 min each on 16 vCPUs (AMD EPYC).", "BoltzTraP2, band interpolation and Boltzmann transport (25 atoms, 36 bands, 1,072 irreducible k-points): 41 s on 4 vCPUs (Intel Xeon).", "Together these used 40 vCPU-hours."]}}